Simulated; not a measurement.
{"formula": "TiNi2Cu", "space_group": "Pmmn", "property": "surface energy and work function", "of": {"face": "(0 1 0)", "terminations": ["TiCu, with 2 Ni at 1.29 Å beneath it as cut", "2 Ni, with TiCu at 1.29 Å beneath it as cut"]}, "method": {"name": "r²SCAN on a slab", "program": "dft", "known_error": "In our r²SCAN tests, work functions were 0.2 eV too low on average and up to 0.7 (37 faces of 16 crystals), and five elements' mean surface energies within 21% of measurement; compounds' are untested."}, "notes": ["The slab has no spin, so any moment that Ni would take up at the face is left out.", "The surface stress is rough: in our test on one face of a metal, it went from 0.8 to 1.9 N/m with the mesh and the thickness.", "The cut breaks 21.8 Ni–Cu (2.48 to 2.61 Å), 21.8 Ti–Ni (2.52 to 2.55 Å), 10.9 Ni–Ni (2.56 to 2.58 Å) and 10.9 Ti–Cu (2.57 Å) bonds per nm², for the two new faces together.", "The slab's two sides differ, so its energy and stress are their means, and any pair of numbers is in the order of the terminations.", "The slab is bare and stoichiometric. A learned potential (PET-OMat) chose its cut and starting positions, from which r²SCAN relaxed it, with its middle held. A reconstruction may have been missed, and no other thickness was tried.", "The remaining notes are on the crystal's structure and ground state.", "A real form can lie above another if it is made at high pressure or temperature. DFT can also misrank two forms, as r²SCAN puts rutile above anatase, and hcp Co above bcc."], "structure": {"origin_choice": 2, "cell": {"a": 4.189, "b": 5.14, "c": 4.382}, "sites": [["Ti", "2a", 0.25, 0.25, 0.1694], ["Ni", "4e", 0.25, 0.0012, 0.6737], ["Cu", "2b", 0.25, 0.75, 0.1918]], "relaxed_in": "r²SCAN", "starting_structure": "a calculated one from the Materials Project", "slab": {"atoms": 24, "thickness_A": 15.4, "surface_cell": {"a": 4.19, "b": 4.38, "gamma": 90.0}}}, "values": {"mean_surface_energy_J_per_m2": 2.57, "work_function_eV": [3.36, 4.5], "mean_tensile_surface_stress_averaged_over_directions_N_per_m": 1.6, "outer_atoms_move_out_from_slab_middle_A": [{"Ti": -0.14, "Cu": 0.0}, {"Ni": -0.16}]}, "ground_state": {"method": "r²SCAN", "program": "dft", "energy_above_hull_meV_per_atom": 23, "magnetic_order": "none"}, "notes_on_the_results": {"notes": ["Another cut of this face gives 2.51 J/m².", "The remaining notes are on the crystal's structure and ground state.", "Another structure of this formula, one from the Materials Project in space group I4/mmm, lies 14 meV per atom below the crystal."]}, "run_times": {"this_property": ["The learned potential PET-OMat, first guess at the structure, which DFT may not use (8 atoms): 9 s on 4 vCPUs (AMD EPYC).", "The learned potential PET-OMat, screening and relaxations of candidate slabs, 3 runs (at most 112 atoms): from 19 s (1 face) to 1.8 min (12 faces) on 16 vCPUs (AMD EPYC), summing to 2.7 min.", "r²SCAN relaxation in a fixed cell, 5 runs (cell with vacuum): from 21 s (24 atoms, 72 k-points, 4 steps) to 78 s (48 atoms, 45 k-points, 5 steps) on 16 vCPUs (AMD EPYC), summing to 3.3 min.", "r²SCAN single point, 9 runs: from 14 s (8 atoms, 2,145 k-points) to 71 s (48 atoms, 91 k-points, cell with vacuum) on 16 vCPUs (AMD EPYC), summing to 5.0 min.", "Together these used 2.9 vCPU-hours.", "These runs were for 5 cuts of its faces together."]}}